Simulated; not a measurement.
{"formula": "AgSn2As3", "space_group": "Cc", "property": "phonon spectrum", "method": {"name": "harmonic phonons by finite displacements in r²SCAN+rVV10", "program": "The DFT code for the forces and phonopy 4.13 for the dynamical matrices, with our own scripts for the force constants, their interpolation and the sums", "known_error": "In our tests on crystals that r²SCAN makes metals without moments, the entropy at 298 K was typically 2% from the measured one and at worst 13% too low (13 crystals), the highest optical frequency at Γ, without any longitudinal shift, typically 4% and at worst 14% (14), and the zone's boundary wasn't tested. Those tests had phonopy's usual interpolation, and not this one, which hasn't been tested against measurement. It's least sure for the softest sound waves, which it can make too stiff or too soft, and so for the displacements, above all in layers, chains or molecules."}, "notes": ["The force constants are from frozen waves at 6 distinct wavevectors, on a superlattice that is at least 14 Å across.", "The electrons are smeared by 0.15 eV, which weakens any anomaly that comes from the Fermi surface.", "The sums over the modes are given whether or not the crystal survives to each temperature, and leave out anharmonicity, thermal expansion and the electrons' part.", "The k-points can move a metal's low modes far: in our tests a denser mesh raised one by half in one metal, and made a large imaginary one real in another.", "An instability that the Fermi surface causes between the calculated wavevectors could be missed, as could a weak one to a uniform strain.", "The Debye temperature is that of a Debye spectrum with the same mean frequency, and can lie far from the usual one, which rests on the sound waves.", "Wavevectors q are in the reciprocal axes of the conventional cell. After ≡ comes the shortest equivalent one.", "The values leave out spin–orbit coupling."], "caution": "Some of these results are doubtful; see the notes after them.", "values": {"has_imaginary_modes": false, "highest_frequency_cm-1": 237, "optical_frequencies_at_gamma_cm-1": [31, 37, 41, 48, 56, 56, 68, 70, 77, 80, 122, 128, 130, 135, 143, 175, 177, 181, 184, 194, 196, 197, 199, 203, 206, 210, 212, 218, 219, 224, 226, 233, 234], "frequencies_at_zone_boundary_cm-1": {"q = (0, 0, 1/2)": [29, 29, 32, 32, 44, 44, 61, 61, 67, 67, 76, 76, 96, 96, 128, 128, 132, 132, 175, 175, 184, 184, 195, 195, 202, 202, 207, 207, 211, 211, 218, 218, 224, 224, 236, 236], "q = (1, 0, 0) ≡ (0, 1, 0)": [31, 32, 35, 36, 44, 44, 49, 54, 60, 61, 72, 75, 91, 91, 124, 130, 136, 145, 177, 177, 188, 191, 192, 195, 198, 200, 206, 208, 212, 214, 215, 221, 228, 228, 234, 234], "q = (1/2, 1/2, 1/2)": [33, 35, 37, 44, 44, 48, 52, 54, 56, 60, 64, 67, 101, 104, 117, 120, 136, 143, 176, 180, 190, 193, 194, 194, 199, 204, 206, 207, 211, 214, 214, 221, 228, 230, 233, 234], "q = (1/2, 1/2, 0)": [34, 35, 40, 44, 48, 52, 53, 60, 63, 68, 72, 77, 90, 96, 126, 128, 129, 131, 177, 178, 181, 184, 187, 197, 198, 204, 209, 210, 212, 214, 216, 217, 227, 228, 233, 237], "q = (1, 0, 1/2) ≡ (0, 1, 1/2)": [36, 36, 44, 44, 52, 52, 55, 55, 60, 60, 73, 73, 110, 110, 114, 114, 127, 127, 179, 179, 184, 184, 195, 195, 204, 204, 209, 209, 212, 212, 215, 215, 228, 228, 235, 235]}, "dispersion_cm-1": {"(ζ, 0, 0)": {"ζ = 0": [0, 0, 0, 31, 37, 41, 48, 56, 56, 68, 70, 77, 80, 122, 128, 130, 135, 143, 175, 177, 181, 184, 194, 196, 197, 199, 203, 206, 210, 212, 218, 219, 224, 226, 233, 234], "ζ = 1/2*": [30, 34, 39, 44, 46, 47, 55, 60, 60, 69, 74, 77, 90, 110, 112, 130, 132, 133, 176, 177, 182, 183, 190, 197, 198, 203, 209, 209, 212, 213, 215, 218, 227, 228, 234, 236], "ζ = 1": [31, 32, 35, 36, 44, 44, 49, 54, 60, 61, 72, 75, 91, 91, 124, 130, 136, 145, 177, 177, 188, 191, 192, 195, 198, 200, 206, 208, 212, 214, 215, 221, 228, 228, 234, 234]}, "(0, ζ, 0)": {"ζ = 0": [0, 0, 0, 31, 37, 41, 48, 56, 56, 68, 70, 77, 80, 122, 128, 130, 135, 143, 175, 177, 181, 184, 194, 196, 197, 199, 203, 206, 210, 212, 218, 219, 224, 226, 233, 234], "ζ = 1/2*": [18, 27, 35, 39, 43, 48, 51, 55, 56, 59, 65, 72, 77, 116, 124, 131, 137, 143, 176, 177, 184, 189, 190, 195, 198, 200, 206, 207, 211, 213, 216, 220, 226, 227, 233, 234], "ζ = 1": [31, 32, 35, 36, 44, 44, 49, 54, 60, 61, 72, 75, 91, 91, 124, 130, 136, 145, 177, 177, 188, 191, 192, 195, 198, 200, 206, 208, 212, 214, 215, 221, 228, 228, 234, 234]}, "(0, 0, ζ)": {"ζ = 0": [0, 0, 0, 31, 37, 41, 48, 56, 56, 68, 70, 77, 80, 122, 128, 130, 135, 143, 175, 177, 181, 184, 194, 196, 197, 199, 203, 206, 210, 212, 218, 219, 224, 226, 233, 234], "ζ = 1/4*": [18, 18, 33, 35, 43, 45, 53, 57, 60, 70, 70, 73, 78, 123, 126, 131, 133, 135, 174, 176, 181, 185, 194, 197, 200, 203, 205, 207, 210, 211, 218, 218, 224, 226, 234, 235], "ζ = 1/2": [29, 29, 32, 32, 44, 44, 61, 61, 67, 67, 76, 76, 96, 96, 128, 128, 132, 132, 175, 175, 184, 184, 195, 195, 202, 202, 207, 207, 211, 211, 218, 218, 224, 224, 236, 236]}}, "density_of_states": {"bin_width_cm-1": 20, "percent_of_modes": [0, 8, 16, 10, 2, 4, 10, 1, 5, 14, 20, 12]}, "mean_frequency_cm-1": 140, "mean_frequency_by_element_cm-1": {"Ag": 91, "Sn": 128, "As": 164}, "debye_temperature_of_the_mean_frequency_K": 268, "widest_gap_cm-1": 28, "branch_groups": [{"branches": 18, "range_cm-1": [0, 145], "kinetic_energy_percent": {"Sn": 43, "As": 29, "Ag": 28}}, {"branches": 18, "range_cm-1": [173, 237], "kinetic_energy_percent": {"As": 71, "Sn": 23}}], "zero_point_energy_meV_per_atom": 26.0, "vibrational_free_energy_meV_per_atom": {"50 K": 25, "100 K": 18, "200 K": -7, "298 K": -43, "600 K": -198, "1000 K": -462}, "vibrational_entropy_J_per_K_mol_atoms": {"50 K": 7.1, "100 K": 16.6, "200 K": 30.7, "298 K": 40.0, "600 K": 57.0, "1000 K": 69.6}, "isochoric_heat_capacity_J_per_K_mol_atoms": {"50 K": 9.9, "100 K": 17.5, "200 K": 22.5, "298 K": 23.8, "600 K": 24.7, "1000 K": 24.8}, "isochoric_specific_heat_at_298_K_J_per_g_K": 0.25, "mean_on_site_force_constant_N_per_m": {"Ag": 74, "Sn": 150, "As": 139}, "rms_displacement_along_one_axis_at_298_K_Å": {"Ag": 0.153, "Sn": 0.112, "As": 0.116}, "rms_displacement_along_one_axis_at_0_K_Å": {"Ag": 0.05, "Sn": 0.041, "As": 0.045}, "rms_displacement_by_axis_at_298_K_Å": {"Ag": {"a": 0.15, "b": 0.154, "c": 0.153}, "Sn": {"a": 0.113, "b": 0.112, "c": 0.111}, "As": {"a": 0.115, "b": 0.114, "c": 0.119}}}, "structure": {"cell": {"a": 7.34, "b": 12.838, "c": 7.367, "beta": 108.94}, "sites": [["Ag", "4a", 0, 0.084, 0], ["Sn", "4a", 0.0039, 0.2505, 0.51], ["Sn", "4a", 0.0267, 0.4181, 0.012], ["As", "4a", 0.3727, 0.0805, 0.1315], ["As", "4a", 0.3876, 0.2508, 0.6277], ["As", "4a", 0.3981, 0.4192, 0.1368]], "relaxed_in": "r²SCAN+rVV10", "starting_structure": "a calculated one from the Alexandria database"}, "ground_state": {"method": "r²SCAN+rVV10", "program": "dft", "energy_above_hull_meV_per_atom": 39, "magnetic_order": "none"}, "notes_on_the_results": {"notes": ["For the interpolation, each force constant is shared among its pair's periodic images, with weights that fall as the seventh power of their distance, and the shares are then adjusted to meet Born and Huang's conditions of rotational invariance and zero stress. That leaves the modes at the superlattice's own wavevectors as they were calculated.", "The zone's boundary is listed only where a wave doubles the cell. The softest mode there has 36% of its kinetic energy on As, 35% on Sn and 29% on Ag. Ag moves furthest.", "It's calculated as a metal, without LO–TO splitting, so if the real crystal has a gap, the top of each band of modes may be too low.", "The dispersion's lines are in the reciprocal axes of the conventional cell, and run from Γ up to the wave that doubles the primitive cell. A point with * is interpolated, which is least sure for the lowest branches, and can make a real mode imaginary, or an imaginary one real.", "The remaining notes are on the crystal's structure and ground state.", "The ground state's bands, in r²SCAN+rVV10, touch or overlap only slightly, and that functional can close a real gap."]}, "run_times": {"this_property": ["r²SCAN+rVV10 single point, 163 runs: from 17 s (12 atoms, 192 k-points) to 90 s (24 atoms, 96 k-points) on 16 vCPUs (AMD EPYC), summing to 2.5 h.", "phonopy, phonon spectrum and thermal properties from given force constants (12 atoms): 2 s on 4 vCPUs (AMD EPYC).", "phonopy, phonon spectrum and thermal properties from given force constants (12 atoms): 3 s on 1 vCPU (Intel Xeon).", "phonopy, phonon density of states from given force constants (12 atoms): 1 s on 1 vCPU (Intel Xeon).", "phonopy, phonon dispersion from given force constants (12 atoms): 1 s on 1 vCPU (Intel Xeon).", "Together these used 40 vCPU-hours."]}}